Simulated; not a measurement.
{"formula": "RuIr5Ga4", "space_group": "P4/mmm", "property": "orbital make-up of the electronic states", "method": {"name": "r²SCAN, with Löwdin's projections of the states", "program": "our DFT code", "known_error": "In our tests on 61 crystals, our DFT code and VASP agreed within 0.05 eV on a centre and 1 point on a share nine times in ten, but another choice of orbitals often changes a share by 10 to 60% of itself, and typically moves a centre by 0.1 eV, or by 0.3 for an early metal's d and 0.7 for a metal's p."}, "notes": ["Our DFT code projects the states on free atoms' orbitals, made orthogonal by Löwdin's method, and our own script averages over energy, so counts and shares are approximate.", "A shell's centre is the mean energy of the middle 80% of its filled states, over all its element's atoms, and its marks are the means around their 10% and 90% points. Its count includes its share of the bonds, so a formally empty shell has one too.", "Energies are from the Fermi level, and states are counted down to −12 eV, or −17 for Ga 4s and Ga 4p. A shell may have gaps between its marks, so its centre is a mean and needn't be a level. Weight in a distant band can pull a mark far out, and the centre too.", "Densities of states are of both spins, and are converged to about 5%, except beside narrow peaks and in dips. Those at the Fermi level are averaged over about 0.1 eV, so beside a steep edge they take in its tail.", "The rest of the states lies in shells that aren't named, such as most elements' outer s, or in no orbital, as between the atoms. Most metals' empty p shells aren't projected on, so their neighbours' counts and shares take in part of that weight.", "These states are calculated without spin–orbit coupling, which would split Ir 5d."], "structure": {"cell": {"a": 2.84, "c": 17.252}, "sites": [["Ru", "1a", 0, 0, 0], ["Ir", "1d", 0.5, 0.5, 0.5], ["Ir", "2h", 0.5, 0.5, 0.1048], ["Ir", "2h", 0.5, 0.5, 0.3044], ["Ga", "2g", 0, 0, 0.2063], ["Ga", "2g", 0, 0, 0.4022]], "relaxed_in": "r²SCAN", "starting_structure": "a calculated one from the Alexandria database"}, "values": {"filled_shells": {"Ru 4d": {"electrons_per_atom": 7.1, "centre_eV": -3.19, "lower_mark_eV": -5.8, "upper_mark_eV": -0.5}, "Ir 5d": {"electrons_per_atom": 8.0, "centre_eV": -3.18, "lower_mark_eV": -6.0, "upper_mark_eV": -1.0}, "Ga 4s": {"electrons_per_atom": 1.0, "centre_eV": -8.29, "lower_mark_eV": -11.1, "upper_mark_eV": -4.1}, "Ga 4p": {"electrons_per_atom": 2.2, "centre_eV": -5.17, "lower_mark_eV": -9.5, "upper_mark_eV": -1.6}}, "states_at_the_fermi_level_per_eV_per_atom": 0.46, "mean_states_per_eV_per_atom_in_ranges_from_the_fermi_level": {"−1.5 to 0 eV": 0.76, "−0.3 to 0 eV": 0.53, "0 to 0.3 eV": 0.4, "0 to 1.5 eV": 0.45}, "shares_at_the_fermi_level_percent": {"Ir 5d": 55, "Ru 4d": 26, "Ga 4p": 9, "Ga 4s": 3, "the rest": 7}, "states_at_the_fermi_level_per_eV_per_atom_of_its_element": {"Ru 4d": 1.19, "Ir 5d": 0.5, "Ga 4s": 0.033, "Ga 4p": 0.11}}, "ground_state": {"method": "r²SCAN", "program": "our DFT code", "energy_above_hull_meV_per_atom": 88, "magnetic_order": "none"}, "notes_on_the_results": {"notes": ["Within 1.5 eV of the Fermi level the density of states, per eV and atom and averaged over about 0.1 eV, is highest (1.21) at −1.30 eV. Within 1.5 eV of the Fermi level it is lowest (0.29) at +1.40 eV."]}, "run_times": {"this_property": ["Our DFT code, r²SCAN single point with density of states (10 atoms, 432 k-points, 2,116-point k-mesh for the density of states): 23 s on 16 vCPUs (Intel Xeon)."]}}